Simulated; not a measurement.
{"formula": "Ba8As5F", "space_group": "I-4", "property": "Seebeck coefficient against doping and temperature", "of": {"carriers": "electrons"}, "method": {"name": "Boltzmann equation at a constant relaxation time, on r²SCAN's bands with spin–orbit coupling and without rVV10", "program": "The DFT code and BoltzTraP2 26.3.1", "known_error": "In our only tests with gaps over 1 eV in r²SCAN, on three oxides and TiCoSb, whose gaps reach 2.2 eV, it fell short of all 14 measured coefficients, typically by a third."}, "notes": ["Each mass is that of one parabolic band with as many electrons and the same conductivity or Seebeck coefficient. Those are of the electrons alone, and count the undoped crystal's own among them.", "The values without an axis are for grains of all orientations side by side.", "While one sign of carrier conducts, the coefficient depends on how the relaxation time changes with energy, and not on its length. The second set of values has scattering in proportion to the density of states, which in doped crystals missed measurements by more, nearly always falling short, and sometimes had the wrong sign.", "Doping only moves the Fermi level in the static crystal's bands, which is crude at 10²¹ per cm³. Phonon drag and polarons are left out, and whether the crystal can be so doped or so heated isn't calculated.", "The remaining notes are on the crystal's structure and ground state.", "The gap in r²SCAN+rVV10 is typically 20 to 30% too narrow, by our tests."], "values": {"net_doping_per_cm3": [1e+18, 1e+19, 1e+20, 1e+21], "seebeck_coefficient_microvolt_per_K": {"300 K": [-419, -228, -81, -35], "600 K": [-522, -326, -154, -59], "900 K": [-583, -396, -213, -81]}, "seebeck_coefficient_with_scattering_by_density_of_states_microvolt_per_K": {"300 K": [-363, -174, -36, 3], "600 K": [-452, -257, -82, 12], "900 K": [-507, -314, -128, 5]}, "seebeck_coefficient_by_axis_microvolt_per_K": {"a": {"300 K": [-422, -231, -87, -41], "600 K": [-533, -338, -168, -68], "900 K": [-594, -413, -231, -94]}, "c": {"300 K": [-417, -226, -78, -29], "600 K": [-515, -320, -145, -49], "900 K": [-576, -384, -200, -69]}}, "conductivity_over_relaxation_time_1e18_per_ohm_m_s": {"300 K": [0.054, 0.52, 4.3, 24], "600 K": [0.044, 0.43, 3.8, 22], "900 K": [0.035, 0.34, 3.1, 18]}, "conductivity_over_relaxation_time_by_axis_1e18_per_ohm_m_s": {"a": {"300 K": [0.03, 0.29, 2.5, 18], "600 K": [0.026, 0.25, 2.3, 17], "900 K": [0.022, 0.21, 2.0, 14]}, "c": {"300 K": [0.1, 0.98, 7.9, 35], "600 K": [0.08, 0.79, 6.7, 32], "900 K": [0.062, 0.6, 5.3, 28]}}, "undoped_seebeck_coefficient_microvolt_per_K": {"600 K": -386, "900 K": -358}, "undoped_seebeck_coefficient_with_scattering_by_density_of_states_microvolt_per_K": {"600 K": -767, "900 K": -554}, "undoped_seebeck_coefficient_by_axis_microvolt_per_K": {"a": {"600 K": -66, "900 K": -183}, "c": {"600 K": -692, "900 K": -526}}, "undoped_conductivity_over_relaxation_time_1e18_per_ohm_m_s": {"600 K": 8.5e-05, "900 K": 0.0059}, "undoped_conductivity_over_relaxation_time_by_axis_1e18_per_ohm_m_s": {"a": {"600 K": 6.3e-05, "900 K": 0.0043}, "c": {"600 K": 0.00013, "900 K": 0.0091}}, "undoped_carriers_of_each_sign_per_cm3": {"600 K": 1300000000000000.0, "900 K": 1.3e+17}, "fermi_level_above_the_conduction_band_bottom_eV": {"300 K": [-0.06, 0.01, 0.12, 0.37], "600 K": [-0.19, -0.06, 0.09, 0.35], "900 K": [-0.34, -0.16, 0.04, 0.31]}, "conductivity_mass_in_electron_masses": {"300 K": [0.53, 0.54, 0.66, 1.2], "600 K": [0.64, 0.65, 0.75, 1.3], "900 K": [0.81, 0.82, 0.91, 1.5]}, "seebeck_mass_in_electron_masses": {"300 K": [0.56, 0.57, 0.61, 1.2], "600 K": [0.62, 0.63, 0.69, 1.0], "900 K": [0.72, 0.73, 0.77, 0.95]}, "highest_power_factor_over_relaxation_time_1e10_W_per_m_K2_s": {"300 K": 3.3, "600 K": 9.5, "900 K": 16}, "doping_at_that_power_factor_per_cm3": {"300 K": 4e+19, "600 K": 4e+20, "900 K": 3e+20}, "seebeck_coefficient_at_that_power_factor_microvolt_per_K": {"300 K": -137, "600 K": -89, "900 K": -141}, "with_a_coefficient_of_at_least_100_microvolt_per_K": {"highest_power_factor_over_relaxation_time_1e10_W_per_m_K2_s": {"600 K": 9.5}, "doping_at_that_power_factor_per_cm3": {"600 K": 3e+20}, "seebeck_coefficient_at_that_power_factor_microvolt_per_K": {"600 K": -101}}, "gap_of_these_bands_eV": 1.13}, "structure": {"cell": {"a": 9.773, "c": 9.941}, "sites": [["Ba", "8g", 0.0672, 0.1889, 0.3039], ["Ba", "8g", 0.0714, 0.3142, 0.9306], ["As", "2a", 0, 0, 0], ["As", "8g", 0.1263, 0.2475, 0.621], ["F", "2c", 0, 0.5, 0.25]], "relaxed_in": "r²SCAN+rVV10", "starting_structure": "a calculated one from the Alexandria database"}, "ground_state": {"method": "r²SCAN+rVV10", "program": "dft", "energy_above_hull_meV_per_atom": 36, "magnetic_order": "none"}, "notes_on_the_results": {"notes": ["The bands have a gap of 1.13 eV, against a gap of 1.19 eV without spin–orbit coupling.", "Within 0.3 eV of their bottom, the conduction bands have minima at Γ (one valley) and at Γ (one valley, 0.24 eV higher).", "The sums count the calculated bands' states within 1.2 eV of the band edges, with BoltzTraP2's limit on the Fermi function's argument (fd._FD_XMAX) set to 60. For the second set, our script finds the mean squared velocity at each energy in bins of 0.005 meV, on up to eight randomly shifted k-meshes.", "BoltzTraP2 interpolated the bands from 82 k-points that symmetry leaves distinct, and misses further points near the edges by about 2 meV. As a check, the sums were repeated with those further points in the interpolation, with other random shifts. That changes the given tables of Seebeck coefficients and conductivities by 4% or less, with a coefficient's size taken as at least 86 μV/K and at most 500.", "The undoped values hang on the gap, and the coefficient above all on the assumption that electrons and holes have the same relaxation time. At 600 K they hold only for a perfect crystal, since a real one's defects can outnumber so few carriers. At 300 K so few carriers cross the gap that they aren't given.", "The highest power factor is sought among the dopings of 10¹⁷ to 10²¹ per cm³ that give the coefficient the carriers' own sign, and leave the Fermi level within 0.5 eV of the gap. At 600 K its coefficient is under 100 μV/K in size, so the carriers' own conduction of heat would leave a poor thermoelectric."]}, "run_times": {"this_property": ["r²SCAN single point, 2 runs (14 atoms): 15 s (3×3×3 k-mesh) and 28 s (96 k-points) on 4 vCPUs (AMD EPYC).", "r²SCAN single point with band energies (14 atoms, 3×3×3 k-mesh, bands at 34 k-points): 16 s on 16 vCPUs (AMD EPYC).", "r²SCAN single point with band energies (14 atoms, 3×3×3 k-mesh, bands at 3 k-points): 16 s on 4 vCPUs (AMD EPYC).", "r²SCAN+SOC single point with band energies, 3 runs (14 atoms, 3×3×3 k-mesh): from 17 s (bands at 18 k-points) to 51 s (bands at 54 k-points) on 16 vCPUs (AMD EPYC), summing to 1.9 min.", "BoltzTraP2, band interpolation and Boltzmann transport, 2 runs (14 atoms, 38 bands): 20 s (102 irreducible k-points) and 22 s (82 irreducible k-points) on 4 vCPUs (AMD EPYC).", "BoltzTraP2, band interpolation and search for valleys (14 atoms, 38 bands, 82 irreducible k-points): 3 s on 4 vCPUs (AMD EPYC).", "Together these used 41 vCPU-minutes."]}}